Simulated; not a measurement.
{"formula": "CaMg4Cu2", "space_group": "P4_2/mnm", "property": "Bader charges", "method": {"name": "r²SCAN, with Bader's analysis of the density", "program": "our DFT code", "known_error": "In our tests on over 100 crystals, our DFT code's and VASP's mean charges of an element differed by 0.01 e in the median, and by about 0.3 e at most, in perchlorates, where our DFT code's match a calculation with all the electrons."}, "notes": ["A Bader charge is not an oxidation state: in a salt it's usually smaller, and in an alloy it also counts how the atoms share the space.", "Our own script averages the atoms' charges, and gives any maximum of the density on a bond between two like atoms of a non-metal or metalloid to those atoms.", "Electrons between the atoms, as in an electride, count as an atom's unless the density has a maximum there."], "structure": {"cell": {"a": 8.264, "c": 4.291}, "sites": [["Ca", "2a", 0, 0, 0], ["Mg", "8i", 0.1654, 0.5867, 0], ["Cu", "4f", 0.2776, 0.2776, 0]], "relaxed_in": "r²SCAN", "starting_structure": "a calculated one from the Alexandria database"}, "values": {"mean_charges_e": {"Ca": 1.38, "Mg": 1.17, "Cu": -3.04}, "mean_basin_volumes_Å3": {"Ca": 16.2, "Mg": 10.2, "Cu": 44.7}}, "ground_state": {"method": "r²SCAN", "program": "our DFT code", "energy_above_hull_meV_per_atom": 58, "magnetic_order": "none"}, "run_times": {"this_property": ["Our DFT code, r²SCAN single point with Bader charges (14 atoms, 300 k-points): 41 s on 4 vCPUs (AMD EPYC)."]}}